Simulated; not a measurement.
{"formula": "Tl2PtI4", "space_group": "P4/mmm", "property": "relaxed structure and formation energy", "method": {"name": "r²SCAN+rVV10", "program": "our DFT code"}, "notes": ["A learned potential took the relaxation's first steps, and DFT finished it. No distortion of lower symmetry was looked for, except any that an order of spins or orbitals brings, so the crystal may be unstable against one.", "The values with spin–orbit coupling rest on a further run, with no atom moved. All the others leave it out. In our tests on six compounds, our DFT code and VASP differed by 0.01 eV per atom on average in the coupling's effect on the formation energy.", "The hull is built from a list of measured and predicted phases of these elements, in the same method. Most of those were relaxed by a learned potential and then loosely by DFT, which in a few left the potential's cell as it was.", "In our tests the cohesive energies of 22 transition metals missed by 0.4 eV per atom on average, and a compound carries its elements' errors in proportion.", "Without spin–orbit coupling, which lowers free atoms of Tl, Pb, Bi and Po, the cohesive energy is too high.", "Through its 8 I, Tl shares faces with 2 Tl, edges with 4 Tl and 4 Pt, and corners with 8 Tl. Through its 4 I, Pt shares edges with 8 Tl.", "The formation energy is relative to hcp Tl, fcc Pt and solid I₂.", "Our list of phases has no other structure of this formula, so none was compared.", "With spin–orbit coupling a gap in r²SCAN+rVV10 is usually too narrow, so it needn't be nearer the real one than the gap without."], "caution": "Some of these results are doubtful; see the notes after them.", "values": {"formation_energy_eV_per_atom": -0.451, "energy_above_hull_meV_per_atom": 48, "cohesive_energy_eV_per_atom": 2.83, "band_gap_eV": 0.94, "gap_is_direct": false, "least_direct_gap_eV": 1.24, "density_g_per_cm3": 6.69, "volume_Å3_per_atom": 39.42, "magnetic_order": "none", "formation_energy_with_spin_orbit_eV_per_atom": -0.38, "band_gap_with_spin_orbit_eV": 0.71, "least_direct_gap_with_spin_orbit_eV": 1.05, "dimensions_of_bonding": 3, "is_polar": false, "nearest_neighbours_Å": {"Pt–I": 2.62, "Tl–I": 3.57}, "neighbours": {"Tl": "8 I at 3.57 Å [TlI₈ cube]", "Pt": "4 I at 2.62 Å [PtI₄ square]", "I": "1 Pt at 2.62 Å and 4 Tl at 3.57 Å"}, "lowest_mixture_of_other_formulas": [{"formula": "Tl2PtI6", "space_group": "P2_1/c", "share_of_atoms": 0.643, "formation_energy_eV_per_atom": -0.454, "structure_is_from": "our own calculations"}, {"formula": "TlI", "space_group": "Cmcm", "share_of_atoms": 0.286, "formation_energy_eV_per_atom": -0.724, "structure_is_from": "the Materials Project"}, {"formula": "Pt", "share_of_atoms": 0.071}], "energy_above_that_mixture_meV_per_atom": 48}, "structure": {"cell": {"a": 7.867, "c": 4.458}, "sites": [["Tl", "2e", 0, 0.5, 0.5], ["Pt", "1a", 0, 0, 0], ["I", "4j", 0.2354, 0.2354, 0]], "relaxed_in": "r²SCAN+rVV10", "before_relaxation": {"source": "a calculated one, made by putting other elements into a structure from the Materials Project or the Crystallography Open Database and relaxing it with the learned potential PET-OMat", "space_group": "P4/mmm", "cell": {"a": 8.055, "c": 4.683}, "sites": [["Tl", "2e", 0, 0.5, 0.5], ["Pt", "1a", 0, 0, 0], ["I", "4j", 0.2311, 0.2311, 0]]}}, "notes_on_the_results": {"notes": ["No moments survive from a start with parallel spins.", "The band gap is indirect, from Γ to M. The least direct gap lies at a point near k = (0.5, 0.5, 0.13). Here k is in the reciprocal axes of the conventional cell.", "In our tests on compounds of Rh, Ir, Pd, Pt or Au with oxygen or a halogen, so narrow a gap in r²SCAN+rVV10 was typically 45 to 65% narrower than HSE06's, which may itself be too wide."], "on_the_method": {"known_error": "On compounds with a large volume per atom in our tests, it missed measured formation enthalpies by 0.06 eV per atom and volumes by 1.7% on average. Its competing phases and elements may have used any of our builds. Put on one zero, their energies agreed within 0.13 meV per atom in nine of ten, but about one magnetic run in fifty ended in another state."}}, "run_times": {"relaxation_and_ground_state": ["Our DFT code, r²SCAN+rVV10 single point, 2 runs (7 atoms): 12 s (45 k-points, spin-polarised) and 14 s (48 k-points) on 4 vCPUs (Intel Xeon).", "Our DFT code, r²SCAN+rVV10 relaxation (7 atoms, 45 k-points, 6 steps): 24 s on 4 vCPUs (Intel Xeon).", "Our DFT code, r²SCAN+rVV10 relaxation (7 atoms, 160 k-points, 2 steps): 7 s on 16 vCPUs (Intel Xeon).", "Our DFT code, r²SCAN+rVV10 single point with band energies (7 atoms, 80 k-points, bands at 72 k-points): 5 s on 16 vCPUs (AMD EPYC).", "Our DFT code, r²SCAN+rVV10 single point with band energies, 2 runs (7 atoms, 80 k-points): 19 s (bands at 23 k-points) and 22 s (bands at 12 k-points) on 4 vCPUs (Intel Xeon).", "Our DFT code, r²SCAN+rVV10+SOC single point with band energies, 2 runs (7 atoms, 48 k-points): 9 s (bands at 11 k-points) and 11 s (with a search for the band edges over many further k-points) on 16 vCPUs (Intel Xeon).", "Together these used 15 vCPU-minutes."]}}